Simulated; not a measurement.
{"formula": "EuSn2P2", "space_group": "R-3m", "property": "Bader charges", "method": {"name": "r²SCAN+rVV10, with Bader's analysis of the density", "program": "our DFT code", "known_error": "In our tests on over 100 crystals, our DFT code's and VASP's mean charges of an element differed by 0.01 e in the median, and by about 0.3 e at most, in perchlorates, where our DFT code's match a calculation with all the electrons."}, "notes": ["A Bader charge is not an oxidation state: in a salt it's usually smaller, and in an alloy it also counts how the atoms share the space.", "Our own script averages the atoms' charges, and gives any maximum of the density on a bond between two like atoms of a non-metal or metalloid to those atoms.", "Electrons between the atoms, as in an electride, count as an atom's unless the density has a maximum there.", "The values leave out spin–orbit coupling.", "The remaining notes are on the crystal's structure and ground state.", "r²SCAN can make the volume of a compound of divalent Eu 5% too small."], "caution": "The crystal's structure or ground state is in some doubt; see the notes after the results.", "values": {"mean_charges_e": {"Eu": 1.36, "Sn": 0.61, "P": -1.29}, "mean_basin_volumes_Å3": {"Eu": 19.9, "Sn": 24.5, "P": 27.7}}, "structure": {"cell": {"a": 4.088, "c": 25.778}, "sites": [["Eu", "3a", 0, 0, 0], ["Sn", "6c", 0, 0, 0.212], ["P", "6c", 0, 0, 0.4037]], "relaxed_in": "r²SCAN+rVV10", "starting_structure": "a calculated one from the Alexandria database"}, "ground_state": {"method": "r²SCAN+rVV10", "program": "our DFT code", "energy_above_hull_meV_per_atom": 0, "magnetic_order": "ferromagnetic", "kind_of_order_is_decided_in_this_method": false}, "notes_on_the_results": {"notes": ["The remaining notes are on the crystal's structure and ground state.", "The magnetic order is undecided, since the lowest states are too close to rank with confidence.", "r²SCAN puts europium's filled 4f states too high, which often closes a gap, and then makes its magnetic order unreliable. In that functional the crystal's electrons nearly fill whole bands, so the real one may well be a semiconductor.", "Spin–orbit coupling takes the ground state's density of states at the Fermi level from 0.11 to 0.15 per eV per atom.", "r²SCAN+rVV10 can choose the wrong magnetic order in a metal."]}, "run_times": {"this_property": ["Our DFT code, r²SCAN+rVV10 single point with Bader charges (5 atoms, 722 k-points, spin-polarised): 55 s on 4 vCPUs (Intel Xeon)."]}}